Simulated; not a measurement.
{"formula": "Mo8Fe", "space_group": "I4/mmm", "property": "magnetic ground state among collinear orders", "method": {"name": "r²SCAN", "program": "dft", "known_error": "On metals of V to Ni other than oxides and halides in our tests, it told rightly whether a magnet has a net moment or is an antiferromagnet in 82 of 96, made strong magnets' net moments 14% too large on average, and gave moments to 13 of 22 that have no magnetic order. Its competing phases and elements may have used any of our builds. Put on one zero, their energies agreed within 0.13 meV per atom in nine of ten, but about one magnetic run in fifty ended in another state."}, "notes": ["The moments are spins alone, and a site's is that within a sphere whose radius is about 0.4 of its atom's shortest bond.", "A label such as Mo1 counts that element's sites, in the structure's order.", "r²SCAN puts the magnetic metals Cr, Fe and Co too low in energy beside many of their compounds, so one that has been made can seem unstable, most of all where that element is among its competing phases.", "Plain r²SCAN's moments in the antiferromagnetic metals that we tested were about right where the measured ones are large, but 1 to 2 μB too high where those are about 2 μB or less. Plain r²SCAN also gives moments, small or large, to many metals that have no magnetic order."], "caution": "Some of these results are doubtful; see the notes after them.", "values": {"magnetic_order": "antiferromagnetic", "kind_of_order_is_decided_in_this_method": true, "net_moment_μB_per_formula_unit": 0.0, "site_moments_μB": {"Mo1": [0.12, -0.12], "Mo2": [0.13, -0.13], "Fe": [2.93, -2.93]}, "list_of_orders": [{"order": "the ground state's order (spins opposed in none of the Fe–Fe pairs at 3.14 Å and all at 6.80 Å)", "energy_meV_per_magnetic_atom": -89}, {"order": "spins opposed in half of the Fe–Fe pairs at 3.14 Å and 1/4 at 6.80 Å", "energy_meV_per_magnetic_atom": -33}, {"order": "spins opposed in none of the Fe–Fe pairs at 3.14 Å and half at 6.80 Å", "energy_meV_per_magnetic_atom": -25}, {"order": "spins opposed in half of the Fe–Fe pairs at 3.14 Å and 3/4 at 6.80 Å", "energy_meV_per_magnetic_atom": -14.7}, {"order": "parallel spins", "energy_meV_per_magnetic_atom": 0}, {"order": "spins opposed in all of the Fe–Fe pairs at 3.14 Å and half at 6.80 Å", "energy_meV_per_magnetic_atom": 25}]}, "structure": {"cell": {"a": 9.352, "c": 3.148}, "sites": [["Mo", "8h", 0.3346, 0.3346, 0], ["Mo", "8i", 0.3304, 0, 0], ["Fe", "2a", 0, 0, 0]], "relaxed_in": "r²SCAN", "starting_structure": "a calculated one from the Alexandria database"}, "ground_state": {"method": "r²SCAN", "program": "dft", "energy_above_hull_meV_per_atom": 71}, "notes_on_the_results": {"notes": ["By their coarse meshes of k-points, the list's energies can be several meV off.", "Spins are parallel out to 6.30 Å, and opposed in all of the Fe–Fe pairs at 6.80 Å and in all at 8.13 Å. The spins form alternating (100) layers, 4.7 Å apart.", "This is the lowest state found from seven collinear starts. The list's distances and energies, per Fe, are from rougher runs with fewer k-points, on the structure relaxed from parallel spins. With the two compared states relaxed and with the full k-points, this state lies 88 meV per Fe below parallel spins. The list leaves out the state without moments, which lies at +997."]}}